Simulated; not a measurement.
{"formula": "CaRh3Ga2", "space_group": "P6/mmm", "property": "Bader charges", "method": {"name": "r²SCAN, with Bader's analysis of the density", "program": "our DFT code", "known_error": "In our tests on over 100 crystals, our DFT code's and VASP's mean charges of an element differed by 0.01 e in the median, and by about 0.3 e at most, in perchlorates, where our DFT code's match a calculation with all the electrons."}, "notes": ["A Bader charge is not an oxidation state: in a salt it's usually smaller, and in an alloy it also counts how the atoms share the space.", "Our own script averages the atoms' charges, and gives any maximum of the density on a bond between two like atoms of a non-metal or metalloid to those atoms.", "Electrons between the atoms, as in an electride, count as an atom's unless the density has a maximum there."], "values": {"mean_charges_e": {"Ca": 1.45, "Rh": -0.73, "Ga": 0.37}, "mean_basin_volumes_Å3": {"Ca": 13.9, "Rh": 20.6, "Ga": 13.4}}, "structure": {"cell": {"a": 5.587, "c": 3.791}, "sites": [["Ca", "1a", 0, 0, 0], ["Rh", "3g", 0.5, 0, 0.5], ["Ga", "2c", "1/3", "2/3", 0]], "relaxed_in": "r²SCAN", "starting_structure": "a calculated one from the Open Quantum Materials Database"}, "ground_state": {"method": "r²SCAN", "program": "our DFT code", "energy_above_hull_meV_per_atom": 3, "magnetic_order": "none"}, "run_times": {"this_property": ["Our DFT code, r²SCAN single point with Bader charges (6 atoms, 1,053 k-points): 13 s on 4 vCPUs (AMD EPYC)."]}}